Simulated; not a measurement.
{"formula": "BaCo2Al5", "space_group": "Immm", "property": "plasma frequency and Fermi velocity", "method": {"name": "r²SCAN", "program": "The DFT code and BoltzTraP2 26.3.1", "known_error": "In our tests on 28 metals, its plasma frequencies missed the measured ones by 13% in the median and were mostly too high, most of all in the magnets Fe and FeSn, at 1.7 and 2.6 times the measured."}, "notes": ["BoltzTraP2 interpolated the bands from 805 irreducible k-points. The sums over the Fermi surface are at 300 K, without spin–orbit coupling. The plasma frequency is Drude's, unscreened. All electrons are taken to have one mean free path λ, which isn't calculated. Correlations that make electrons heavier are left out.", "These are the figures of the magnetic order that is given, and can change much with that order.", "The remaining notes are on the crystal's structure and ground state.", "r²SCAN puts the magnetic metals Cr, Fe and Co too low in energy beside many of their compounds, so one that has been made can seem unstable, most of all where that element is among its competing phases."], "caution": "The crystal's structure or ground state is in some doubt; see the notes after the results.", "values": {"plasma_frequency_eV": 3.42, "rms_fermi_velocity_1e5_m_per_s": 4.2, "resistivity_times_mean_free_path_1e-16_ohm_m2": 18.9, "lowest_plasma_frequency_eV": 1.95, "highest_plasma_frequency_eV": 4.63, "resistivity_times_mean_free_path_along_best_axis_1e-16_ohm_m2": 10.7, "resistivity_times_mean_free_path_along_worst_axis_1e-16_ohm_m2": 52.4}, "structure": {"cell": {"a": 4.079, "b": 7.049, "c": 10.424}, "sites": [["Ba", "2a", 0, 0, 0], ["Co", "4j", 0.5, 0, 0.2826], ["Al", "2d", 0.5, 0, 0.5], ["Al", "8l", 0, 0.1857, 0.3198]], "relaxed_in": "r²SCAN", "starting_structure": "a calculated one from the Alexandria database"}, "ground_state": {"method": "r²SCAN", "program": "dft", "energy_above_hull_meV_per_atom": 129, "magnetic_order": "antiferromagnetic"}, "notes_on_the_results": {"notes": ["The plasma frequency is 4.63 eV along a, 3.12 along b and 1.95 along c, with a root mean square of 3.42. On their own k-mesh, these sums have 0.47 states per eV and atom at the Fermi level.", "The resistivity times λ is 10.7 × 10⁻¹⁶ Ω m² along a, 21.7 along b and 52.4 along c, with a harmonic mean of 18.9.", "The remaining notes are on the crystal's structure and ground state.", "Only some starts reach its moments, and DFT often gives such a metal moments that the real one lacks, so this one's may not be real."]}, "run_times": {"this_property": ["r²SCAN single point with band energies, 8 runs (16 atoms, 288 k-points, spin-polarised): from 24 s (bands at 132 k-points) to 71 s (bands at 320 k-points) on 16 vCPUs (AMD EPYC), summing to 5.2 min.", "BoltzTraP2, band interpolation and Boltzmann transport, 4 runs (16 atoms, 18 bands): from 3 s (54 irreducible k-points) to 8 s (805 irreducible k-points) on 4 vCPUs (AMD EPYC), summing to 21 s.", "Together these used 84 vCPU-minutes."]}}